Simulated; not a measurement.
{"material": "amorphous B₇₀Si₂₂Na₈ oxide", "family": "silicate glasses and oxynitrides", "design": {"base": "B", "second": "Si", "second_percent": 22, "third": "Na", "third_percent": 8, "fourth": null, "fourth_percent": 0, "nitrogen": 0}, "nominal_atomic_percent": {"B": 27.67, "Na": 3.16, "O": 60.47, "Si": 8.7}, "method": "One cell of this glass, which learned potentials quenched from the melt and DFT then relaxed. One cell's values scatter about the glass's. Springs kept the hot anions from pairing. So fast a quench leaves more disorder than a real glass has, and the composition may really crystallise or unmix. VASP then calculated the cells in r²SCAN+rVV10 at one k-point, without spin. A learned potential proposes how the ions follow a strain or a field, and directions in which it slides are pinned. That can leave one cell's modulus a fifth too high. The moduli are Voigt's averages, an upper bound. Neighbours are counted within 1.32 times the cation's usual distance to its three nearest anions, and their means are over the cations. The mean bond length averages each kind of bond's median. The formation energy is from the elements' crystals and molecules, with no correction. The electrons' responses are plain r²SCAN's. The spectrum is of independent electrons on a finer mesh, with the empty bands raised by HSE06's shift. Tauc's line is fitted where α is 30,000 to 200,000 per cm, and no gap is given where it ends well below the cells' lowest transitions. The index is at 633 nm, from ε∞ in a finite field, with that spectrum's dispersion.", "check_against_measurements": {"summary": "Against measurements on dense films and bulk glasses of oxides and oxynitrides, this method's mean error, and its root-mean-square error in a change, were: density 1% low and 5% (45 cases); Young's modulus 18% low and 21% (29 cases); index 1% high and 3% (34 cases); dielectric constant κ 3% low and 37% (76 cases); Tauc gap 13% low and 23% (31 cases, and 1 with no value). Over amorphous materials of all sorts, they were 1% high and 2% for 50 bond lengths, and 1% high and 13% for 53 coordination numbers. No formation energy or thermal conductivity was compared.", "properties": {"density": {"bar": "met", "least_change_taken_as_resolved": "12%"}, "Young's modulus": {"bar": "missed, with an error in a change of 21% (23% among films), against a bar of 11% and 64% for predicting no change", "least_change_taken_as_resolved": "26%"}, "refractive index": {"bar": "missed, with an error in a change of 4.1% among films, against a bar of 3.5% and 19% for predicting no change", "least_change_taken_as_resolved": "7%"}, "dielectric constant κ": {"bar": "missed, with an error in a change of 37% (45% among films), against a bar of 15% and 90% for predicting no change", "least_change_taken_as_resolved": "57%"}, "Tauc gap": {"bar": "missed, with an error in a change of 23%, against a bar of 9% and 39% for predicting no change", "least_change_taken_as_resolved": "26%"}, "mean bond length": {"bar": "missed, with an error in a change of 2.7% among films, against a bar of 2% and 22% for predicting no change", "least_change_taken_as_resolved": "4%"}, "mean coordination number": {"bar": "missed, with an error in a change of 13% (15% among films), against a bar of 10% and 69% for predicting no change", "least_change_taken_as_resolved": "17%"}}}, "atoms_in_the_cell": {"B": 27, "Na": 3, "O": 60, "Si": 9}, "density_g_per_cm3": 2.24, "youngs_modulus_gpa": 41.616, "mean_coordination": 3.538, "mean_bond_length_angstrom": 1.575, "formation_energy_ev_per_atom": -2.647, "static_dielectric_constant": 4.365, "refractive_index": 1.518, "tauc_gap_ev": 7.528, "bulk_modulus_gpa": 26.54, "shear_modulus_gpa": 16.799, "electronic_dielectric_constant": 2.279, "hse06_gap_between_levels_at_gamma_ev": 6.527, "failures": [], "structure_from_the_learned_potential": {"cubic_cell_side_angstrom": 10.563, "positions_angstrom": {"B": [[9.058, 8.117, 2.096], [9.584, 7.734, 8.532], [1.961, 7.291, 3.166], [7.454, 0.71, 4.429], [2.269, 7.232, 8.121], [0.772, 4.166, 10.293], [1.917, 5.989, 1.075], [1.434, 1.211, 7.708], [5.363, 0.263, 1.581], [0.975, 7.702, 10.038], [4.098, 4.783, 0.029], [1.762, 5.169, 7.018], [6.029, 4.587, 3.212], [8.41, 4.386, 3.199], [4.28, 2.233, 0.402], [9.795, 8.108, 6.143], [7.532, 0.287, 8.322], [8.633, 10.199, 6.284], [0.119, 3.809, 3.397], [6.671, 8.724, 1.464], [5.951, 4.914, 8.777], [9.175, 10.365, 3.046], [5.768, 7.059, 2.85], [1.831, 2.147, 0.482], [3.592, 6.539, 6.287], [5.809, 7.395, 5.3], [5.557, 9.413, 9.147]], "Na": [[2.837, 4.387, 3.958], [3.688, 7.986, 0.446], [7.076, 2.899, 0.593]], "O": [[0.696, 1.635, 1.093], [9.461, 3.584, 2.797], [6.204, 7.641, 4.02], [4.389, 1.961, 9.511], [1.597, 6.028, 8.065], [4.875, 5.215, 9.506], [0.247, 1.854, 7.923], [6.303, 5.776, 7.769], [4.303, 9.801, 9.586], [4.43, 3.652, 0.701], [10.33, 4.163, 9.334], [1.729, 3.173, 10.145], [0.937, 7.379, 4.024], [7.86, 10.416, 3.453], [0.846, 5.052, 0.736], [2.146, 0.689, 8.762], [7.89, 8.147, 1.372], [4.305, 0.445, 7.314], [6.477, 10.399, 9.02], [8.908, 3.615, 7.245], [2.801, 5.406, 6.126], [9.69, 9.309, 2.388], [4.098, 2.131, 5.357], [9.929, 0.902, 3.283], [9.547, 6.957, 2.535], [8.273, 7.342, 8.441], [1.908, 0.303, 3.121], [5.516, 5.74, 2.708], [6.757, 3.813, 8.942], [7.162, 4.011, 2.685], [3.144, 5.698, 0.309], [6.409, 1.55, 4.205], [1.919, 1.094, 6.421], [6.425, 2.989, 6.457], [3.024, 1.677, 0.878], [1.094, 2.827, 3.383], [3.583, 10.118, 4.922], [2.872, 8.355, 3.021], [5.373, 1.521, 1.095], [1.45, 7.358, 0.675], [8.33, 10.001, 7.605], [6.576, 7.873, 6.333], [0.956, 4.097, 6.889], [5.61, 7.874, 1.758], [10.197, 7.706, 9.751], [8.538, 5.403, 4.04], [7.799, 1.608, 8.392], [8.017, 0.702, 5.678], [2.257, 6.126, 2.477], [1.937, 8.102, 9.088], [10.281, 8.118, 7.43], [5.798, 8.105, 8.891], [0.417, 4.954, 4.039], [9.398, 9.323, 5.596], [6.423, 10.021, 1.172], [4.424, 10.313, 2.427], [5.33, 3.97, 4.21], [3.279, 7.486, 7.222], [9.639, 6.962, 5.493], [4.647, 6.675, 5.454]], "Si": [[3.454, 0.768, 5.979], [3.784, 0.638, 8.858], [0.793, 1.366, 2.691], [10.394, 3.429, 7.88], [7.472, 3.02, 7.692], [5.614, 2.639, 5.104], [6.783, 7.31, 7.854], [10.063, 6.362, 4.009], [3.172, 9.906, 3.352]]}}, "structure_relaxed_by_dft": {"cubic_cell_side_angstrom": 10.527, "positions_angstrom": {"B": [[9.025, 8.043, 2.067], [9.568, 7.72, 8.487], [1.957, 7.242, 3.189], [7.408, 0.692, 4.431], [2.262, 7.227, 8.118], [0.751, 4.14, 10.271], [1.892, 5.961, 1.096], [1.415, 1.173, 7.691], [5.375, 0.264, 1.569], [0.954, 7.697, 10.043], [4.067, 4.787, 0.027], [1.783, 5.148, 7.021], [5.986, 4.567, 3.171], [8.367, 4.352, 3.172], [4.287, 2.242, 0.416], [9.79, 8.105, 6.113], [7.546, 0.321, 8.315], [8.645, 10.199, 6.279], [0.116, 3.78, 3.382], [6.66, 8.675, 1.413], [5.912, 4.932, 8.721], [9.13, 10.296, 3.044], [5.728, 7.045, 2.803], [1.835, 2.113, 0.477], [3.585, 6.552, 6.266], [5.784, 7.424, 5.25], [5.566, 9.404, 9.134]], "Na": [[2.81, 4.345, 3.967], [3.631, 8.0, 0.457], [7.071, 2.902, 0.521]], "O": [[0.703, 1.571, 1.078], [9.431, 3.569, 2.752], [6.179, 7.641, 3.962], [4.396, 1.982, 9.483], [1.599, 6.015, 8.061], [4.824, 5.207, 9.446], [0.226, 1.822, 7.895], [6.249, 5.791, 7.702], [4.308, 9.786, 9.583], [4.414, 3.665, 0.72], [10.274, 4.125, 9.307], [1.714, 3.152, 10.122], [0.929, 7.337, 4.045], [7.818, 10.356, 3.463], [0.817, 5.02, 0.757], [2.146, 0.697, 8.758], [7.863, 8.058, 1.325], [4.302, 0.444, 7.3], [6.474, 10.398, 8.99], [8.885, 3.62, 7.179], [2.82, 5.393, 6.126], [9.635, 9.244, 2.371], [4.046, 2.126, 5.346], [9.894, 0.868, 3.274], [9.512, 6.886, 2.527], [8.265, 7.318, 8.353], [1.917, 0.273, 3.121], [5.483, 5.724, 2.676], [6.748, 3.851, 8.897], [7.124, 3.993, 2.638], [3.105, 5.694, 0.304], [6.351, 1.521, 4.204], [1.893, 1.015, 6.402], [6.375, 2.986, 6.44], [3.035, 1.662, 0.882], [1.093, 2.795, 3.359], [3.621, 10.062, 4.91], [2.883, 8.297, 3.036], [5.387, 1.533, 1.106], [1.406, 7.341, 0.725], [8.365, 10.006, 7.609], [6.546, 7.907, 6.288], [0.991, 4.062, 6.895], [5.578, 7.844, 1.695], [10.147, 7.707, 9.728], [8.482, 5.347, 4.048], [7.795, 1.649, 8.386], [7.982, 0.714, 5.676], [2.244, 6.074, 2.498], [1.939, 8.082, 9.105], [10.294, 8.098, 7.397], [5.816, 8.1, 8.87], [0.4, 4.909, 4.063], [9.42, 9.336, 5.579], [6.439, 9.986, 1.152], [4.428, 10.262, 2.401], [5.299, 3.956, 4.183], [3.258, 7.498, 7.203], [9.562, 6.96, 5.474], [4.617, 6.714, 5.411]], "Si": [[3.439, 0.741, 5.964], [3.785, 0.65, 8.844], [0.795, 1.324, 2.683], [10.356, 3.402, 7.844], [7.449, 3.039, 7.651], [5.564, 2.63, 5.087], [6.766, 7.313, 7.795], [10.0, 6.316, 4.019], [3.193, 9.851, 3.344]]}}, "run_times": ["melt and quench on the learned potential PET-MAD-S 1.6, 6 runs (96 to 100 atoms): 2,977 to 4,267 s each on 4 vCPUs (Intel Xeon).", "r²SCAN+rVV10 relaxation in VASP, 6 runs (96 to 100 atoms): 432 to 1,815 s each on 16 vCPUs (AMD EPYC, Intel Xeon).", "r²SCAN response to a field in VASP, 4 runs (96 to 99 atoms): 671 to 1,429 s each on 16 vCPUs (AMD EPYC, Intel Xeon).", "r²SCAN+rVV10 force constants in VASP, 4 runs (96 to 99 atoms): 733 to 1,466 s each on 16 vCPUs (AMD EPYC, Intel Xeon).", "r²SCAN+rVV10 elastic constants in VASP, 4 runs (96 to 99 atoms): 1,080 to 1,579 s each on 16 vCPUs (AMD EPYC, Intel Xeon).", "HSE06 levels in VASP, 4 runs (96 to 99 atoms): 70 to 166 s each on 16 vCPUs (AMD EPYC, Intel Xeon).", "r²SCAN optical spectrum in VASP, 4 runs (96 to 99 atoms): 365 to 825 s each on 16 vCPUs (AMD EPYC, Intel Xeon).", "r²SCAN+rVV10 elastic constants in VASP, with no result, 2 runs: 1,504 to 2,110 s each on 16 vCPUs (AMD EPYC)."]}